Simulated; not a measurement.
{"formula": "RbVO(P2O7)", "space_group": "P2_1/c", "property": "point defect", "of": {"defect": "F on O's site", "site": ["O", "4e", 0.0356, 0.0229, 0.8981]}, "method": {"name": "r²SCAN supercell at one k-point, searched from several starting structures in PBEsol, corrected for its size, and set against HSE06's band edges", "program": "VASP 6.6.1, with our DFT code for the band edges and the permittivity, and pydefect 0.10.1 for the correction"}, "notes": ["Only the nearest neighbours are listed, so longer bonds may be left out.", "The remaining notes are on the crystal's structure and ground state.", "In our tests on thirteen oxides of pentavalent V, the gap in r²SCAN was from 13% narrower than the measured one to 30% wider, and more often wider."], "caution": "Some of these results are doubtful; see the notes after them.", "structure": {"cell": {"a": 4.694, "b": 9.078, "c": 16.617, "beta": 91.62}, "sites": [["Rb", "4e", 0.1487, 0.1654, 0.4187], ["V", "4e", 0.1033, 0.0851, 0.1656], ["P", "4e", 0.3515, 0.0879, 0.7416], ["P", "4e", 0.4077, 0.7043, 0.9002], ["O", "4e", 0.0356, 0.0229, 0.8981], ["O", "4e", 0.0958, -0.0185, 0.7415], ["O", "4e", 0.1615, 0.739, 0.3459], ["O", "4e", 0.2846, 0.253, 0.2554], ["O", "4e", 0.3501, 0.1825, 0.0922], ["O", "4e", 0.3201, 0.6427, 0.9781], ["O", "4e", 0.4141, 0.5335, 0.7003], ["O", "4e", 0.4647, 0.0686, 0.6516]], "relaxed_in": "r²SCAN", "starting_structure": "a measured one from the Crystallography Open Database"}, "values": {"stable_charges": null, "transition_levels": null, "formation_energy_with_fermi_level_at_valence_band_top_eV": null, "formation_energy_with_fermi_level_in_mid_gap_eV": null}, "ground_state": {"method": "r²SCAN", "program": "our DFT code", "energy_above_hull_meV_per_atom": 0, "magnetic_order": "none"}, "notes_on_the_results": {"notes": ["Charges from +1 to −1 were calculated, in a supercell of 96 atoms whose images lie 9.4 Å apart. There, at one mean-value k-point, away from Γ, VASP relaxed eleven defect structures with PBEsol, and then, with r²SCAN, the best at each charge that the defect held. A relaxation stops, often at its first step in the second functional, once it is predicted to gain under 4 meV more in the first or 8 meV in the second, and that gain is counted. One that runs out of steps may have up to 50 meV left. The size correction (after Kumagai and Oba) uses a static permittivity of 5.5 to 11.6 by axis. Of three sites it is on the one that is lowest at a charge of +1, by 0.39 and 0.45 eV in PBEsol. Its other charges were started only there, and on another site its levels may differ. Of the eight sites that O has, only three were calculated.", "The band edges are HSE06's, by our DFT code, 3.5 eV apart. Aligned by the mean electrostatic potential, HSE06's valence-band top lies 0.79 eV below r²SCAN's, and its conduction-band bottom 0.54 eV above r²SCAN's, whose gap is 2.16 eV with the supercell's settings. Unless it is said below, a deep level stays put while those edges move, so its depth changes by that edge's shift.", "The defect's levels aren't settled, since at a charge of 0 and −1 a run didn't finish or didn't settle.", "The study goes on without counting those runs of the defect, so none of the numbers below is settled. That leaves no calculated state at a charge of −1, though one there may be stable. It may lie far lower, so any formation energy below may be far too high, and any charge beyond those that were calculated is a guess. As the Fermi level rises through the gap, the defect's charge goes from +1 to 0. (+1/0) lies 1.77 eV above the valence-band top and 1.72 eV below the conduction-band bottom. A missing state could only deepen the donor level.", "At a charge of +1, it has 1 V at 1.77 Å, where O had 1 V at 1.57 Å. At a charge of 0, with one unpaired electron and 89% of the atoms' spin on one V, it has 1 V at 1.82 Å, where O had 1 V at 1.57 Å.", "Formation energy, not settled: −0.13 eV with the Fermi level in mid-gap (−1.87 eV at the valence-band top and −0.10 eV at the conduction-band bottom), under the conditions of growth that favour the defect most, with chemical potentials, counted from the elements at 0 K, of −2.66 eV for F and −1.38 eV for O, in equilibrium with solid RbPF₆ (structure by analogy), solid Rb₂VF₆ (structure by analogy), solid VP₂O₇ from Alexandria and solid RbVP₂O₇ from the Materials Project. Where the energy is below zero, the defect would form until it had moved the Fermi level.", "At a charge of 0 the defect can capture a hole from the valence-band top, which frees 1.77 eV. Its luminescence isn't settled, since its levels aren't, so these numbers are only for information. The atoms then move, by 2.5 amu^½ Å in mass-weighted distance, and give 0.80 eV to phonons, so the emission peaks at 0.97 eV. Of that relaxation, 0.27 eV is the correction for the cell's size, mostly for the ions' polarisation beyond it. The motion and its forces are only those within the cell. By the forces that set off that motion, the phonons' mean energy is 87 meV, and so the Huang–Rhys factor is 9.2. That makes the band 0.62 eV wide at half its height in the cold, and 0.64 eV at 300 K. The two states' parabolas cross 0.29 eV up, which is the classical barrier to capture without light. Any error in HSE06's gap passes into these energies.", "At a charge of 0 and −1 at least one starting structure didn't settle, or rearranged the whole cell, and is left out.", "The remaining notes are on the crystal's structure and ground state.", "Learned potentials relaxed some other structures of this formula and put them higher, and DFT didn't calculate them, so one may still be lower."], "on_the_method": {"known_error": "Twenty donors' levels were 0.15 eV from measured ones on average, but the seven deeper than 0.1 eV were 0.4 off and the worst 1.4; formation energies were 0.5 eV off for Schottky and Frenkel pairs, nearly all in halides, and a like calculation of neutral oxygen vacancies was 0.8 eV off."}}, "run_times": {"this_property": ["Our DFT code, r²SCAN single point (48 atoms, 16 k-points): 8 s on 16 vCPUs (AMD EPYC).", "Our DFT code, HSE06 single point (48 atoms, 20 k-points): 4.3 min on 32 vCPUs (Intel Xeon).", "Our DFT code, r²SCAN single point with band energies (48 atoms, 30 k-points, bands at 4 k-points): 14 s on 16 vCPUs (AMD EPYC).", "Our DFT code, r²SCAN DFPT Γ-point phonons, permittivity and Born charges with their ground state (48 atoms, 30 k-points, further k-points of its own for the field's response): 4.4 min on 16 vCPUs (AMD EPYC).", "pydefect, finite-size charge corrections, 8 runs: 2 to 3 s each on 4 vCPUs (AMD EPYC), summing to 22 s.", "Its runs, timed or not, include those on the perfect crystal, and any on an element, but not those behind its hull of competing phases."]}}